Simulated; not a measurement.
{"material": "amorphous SiO₂/largely crystalline HfO₂ with an oxide layer of 50% Hg and 50% La", "family": "dipole layers between amorphous silica and largely crystalline hafnia", "design": {"dopant": "La", "codopant": "Hg", "share": 50}, "added_cations_1e14_per_cm2": {"Hg": 3.63, "La": 3.63}, "method": "Learned potentials made this structure. NEP89 quenched the two films, and PET-MAD relaxed them, and then, with every mass set to 25 u, melted the middle of the stack at 5000 K, held it at 3200 K for 4.5 ps, cooled it to 1400 K in 9 ps and then to 100 K, and relaxed it. r²SCAN at 500 eV (PAW, Γ point, dipole correction) then relaxed it for up to 12 steps, towards 0.12 eV/Å. Atoms tagged 0 stayed where the potentials put them, and those tagged 2 moved as one body. The undoped stacks' and crystalline oxides' values were calculated beforehand in the DFT code, with the same PAW files. A threshold shift is the vacuum step of a blank, which is the same stack with a layer of HfO₂, less this stack's.", "check_against_measurements": "This method missed its check: for six elements, differences between mean shifts were 0.32 V off, where 0.25 was allowed and predicting no change gives 0.44. That supports a large change's direction, and not its size. The other quantities are unchecked. No measured shift was compared for Hg.", "limits": "There is no silicon channel, gate metal or fixed charge, and the layer was put at the interface by hand. The potentials have no explicit long-range electrostatics. PET-MAD's energies favour large dipoles more than r²SCAN's do, so it probably exaggerates differences between layers. The slab's free faces can set its gap. The melt's height is fixed by an assumed volume for each oxide, which the added thickness mostly repeats.", "note": "This is one small glass. Its step scatters from glass to glass by 0.6 to 1.2 V, depending on the layer, so only the mean of many is a prediction. A state's shares are as the DFT code divides it among the atoms, and another division would give other shares.", "zero_of_the_shifts": "The blank only adds HfO₂ to HfO₂, which should shift nothing, yet its vacuum step lies 0.26 ± 0.05 V from that of the stack with no layer, for an unknown cause. So the zero of these shifts is unsure by about that much, and those from the blank were mostly more negative than the measured ones.", "r2SCAN": {"vacuum_step_hafnia_less_silica_eV": -1.498, "slab_gap_eV": 2.817, "highest_filled_state_shares": {"Si": 0.0, "O": 0.83, "Hf": 0.0, "La": 0.01, "Hg": 0.16}, "lowest_empty_state_shares": {"Si": 0.03, "O": 0.51, "Hf": 0.01, "La": 0.03, "Hg": 0.42}, "threshold_shift_V": -0.904, "largest_force_left_eV_per_angstrom": 0.11, "dopants": {"Hg": {"effective_coordination_number": 2.25, "oxygen_bond_angstrom": 2.065, "share_of_its_oxygens_on_Si": 0.43, "share_of_its_oxygens_on_Hf": 0.29}, "La": {"effective_coordination_number": 4.35, "oxygen_bond_angstrom": 2.367, "share_of_its_oxygens_on_Si": 0.41, "share_of_its_oxygens_on_Hf": 0.65}}, "Si_O_Si_bridges": 41, "oxygens_on_one_Si": 14, "O_O_bonds": 0}, "structure_from_the_learned_potentials": {"cell_angstrom": [10.5, 10.5, 29.0], "elements": "Si O O O O O Si Si Si O O Si O O O O Si O Si O O Si Si O O O Si O O Si O O Si Si O Si O Si O O Si Si Si O O O O O Si O O O O O O O O O Si O O O Si O Si O Si O O O Si O Hf Hf Hf O O O O O O O O O O O O Hf Hf Hf O O Hf Hf Hf O Hf Hf O Hf Hf O O O O O Hf O O O Hf Hf O Hf O O O Hf O Hf O O O O O O O O Hf O O O O O O Hf Hf Hf O Hf O O O O O La O Hg La O Hg O O O O O La La Hg O O Hg", "tags": "111000101110100101011000000101000111100011001001010100101011011010010101222211222112211111121122212121211122111121112212211112222212212122211122111111111111111111", "positions_angstrom": [[9.106, 4.805, 11.219], [8.987, 5.249, 9.671], [0.482, 9.487, 17.935], [1.648, 9.165, 5.434], [3.771, 7.743, 5.056], [7.476, 1.032, 5.697], [0.872, 4.528, 16.258], [8.667, 5.42, 8.111], [4.099, 7.09, 12.999], [10.429, 9.455, 12.267], [7.041, 1.845, 9.826], [5.131, 8.196, 5.843], [1.808, 0.885, 12.081], [7.151, 5.95, 7.991], [3.136, 3.356, 7.0], [3.693, 7.128, 14.546], [9.757, 3.975, 6.088], [4.647, 5.593, 12.696], [4.71, 3.02, 6.972], [2.789, 4.405, 11.466], [1.788, 4.367, 9.128], [0.182, 9.459, 6.05], [2.316, 7.725, 5.753], [6.136, 0.165, 7.72], [9.752, 8.157, 5.713], [8.655, 4.036, 7.277], [6.038, 0.501, 6.16], [3.543, 5.652, 16.638], [9.465, 2.635, 5.283], [1.493, 4.858, 10.62], [4.958, 1.707, 6.034], [1.26, 6.576, 5.334], [10.224, 6.617, 5.898], [1.267, 9.3, 16.503], [5.195, 8.249, 12.692], [5.758, 1.27, 8.975], [0.086, 8.897, 15.467], [5.891, 5.716, 7.002], [1.317, 1.88, 8.301], [0.708, 3.971, 6.805], [6.8, 2.631, 11.244], [4.226, 4.086, 12.171], [0.189, 0.71, 8.46], [9.818, 6.382, 7.47], [4.215, 7.457, 18.299], [0.458, 9.828, 7.626], [9.933, 0.17, 5.335], [8.066, 3.596, 11.523], [9.016, 1.282, 6.051], [4.777, 0.557, 10.058], [6.062, 6.858, 5.828], [0.001, 0.472, 10.044], [9.345, 1.273, 7.671], [4.539, 5.926, 7.893], [3.603, 7.508, 9.753], [2.402, 7.455, 7.363], [8.937, 6.033, 12.229], [9.585, 5.311, 5.16], [0.836, 10.3, 11.276], [1.266, 6.491, 10.542], [4.741, 8.423, 7.414], [2.212, 0.122, 16.445], [2.317, 7.721, 10.694], [5.104, 2.772, 8.516], [2.714, 6.695, 15.74], [5.697, 9.625, 5.337], [1.774, 3.389, 7.87], [0.176, 4.237, 11.338], [5.662, 4.224, 6.402], [2.318, 8.063, 16.47], [3.788, 7.325, 8.17], [6.494, 1.516, 12.381], [4.407, 4.48, 23.504], [7.907, 9.733, 23.522], [6.156, 1.816, 22.407], [7.907, 0.701, 22.13], [2.698, 7.286, 20.316], [9.291, 2.707, 14.075], [6.158, 8.439, 23.891], [4.408, 3.228, 21.919], [7.91, 8.482, 21.936], [8.459, 7.6, 17.94], [6.179, 7.702, 20.175], [6.154, 5.628, 23.936], [6.153, 0.382, 23.943], [6.53, 8.997, 16.589], [6.14, 2.477, 20.231], [2.858, 5.893, 18.699], [4.328, 8.7, 19.765], [9.588, 5.883, 18.418], [7.672, 5.074, 18.729], [4.407, 0.7, 22.122], [8.478, 8.761, 16.125], [0.979, 3.209, 19.738], [4.406, 9.735, 23.519], [0.906, 0.702, 22.122], [0.906, 4.482, 23.509], [7.969, 3.327, 19.726], [4.409, 8.48, 21.935], [6.454, 0.34, 17.417], [7.905, 4.48, 23.507], [9.605, 2.01, 20.284], [2.656, 0.385, 23.94], [5.709, 1.442, 15.979], [4.719, 10.328, 18.534], [4.756, 4.908, 18.849], [2.658, 7.07, 22.416], [9.653, 3.188, 23.882], [9.774, 9.724, 20.062], [9.828, 4.88, 16.622], [4.308, 3.246, 19.79], [0.87, 8.446, 19.768], [9.66, 8.441, 23.892], [8.033, 8.507, 19.862], [7.989, 2.099, 18.205], [0.811, 1.672, 18.384], [7.907, 5.956, 22.124], [9.656, 1.819, 22.411], [1.335, 5.898, 15.331], [9.658, 7.072, 22.417], [2.658, 5.629, 23.937], [2.494, 9.728, 19.685], [7.479, 10.233, 19.158], [9.622, 7.171, 20.274], [2.674, 1.917, 20.255], [2.658, 3.189, 23.874], [0.902, 3.228, 21.925], [9.658, 0.384, 23.944], [2.657, 1.818, 22.405], [7.906, 3.229, 21.922], [0.943, 6.835, 18.477], [9.656, 5.629, 23.937], [0.908, 5.953, 22.123], [1.521, 4.388, 17.78], [0.907, 8.479, 21.935], [9.484, 0.658, 18.633], [0.907, 9.735, 23.518], [6.157, 7.071, 22.415], [6.155, 3.187, 23.876], [2.714, 0.742, 18.333], [8.273, 6.926, 15.06], [6.163, 4.599, 15.824], [4.408, 5.954, 22.118], [2.657, 8.441, 23.889], [2.563, 4.47, 20.099], [6.095, 6.31, 17.446], [2.732, 7.553, 12.261], [6.794, 7.466, 13.765], [4.305, 3.174, 15.778], [3.978, 2.936, 13.287], [8.673, 0.787, 13.94], [1.489, 3.293, 15.401], [1.86, 9.246, 10.511], [3.84, 2.37, 17.996], [5.421, 3.567, 11.199], [8.304, 9.314, 14.112], [4.496, 0.505, 12.198], [10.123, 7.553, 13.455], [7.823, 3.716, 15.07], [9.886, 4.43, 19.744], [8.619, 0.122, 16.82], [1.171, 2.28, 13.576]]}, "structure_after_r2SCAN": {"cell_angstrom": [10.5, 10.5, 29.0], "elements": "Si O O O O O Si Si Si O O Si O O O O Si O Si O O Si Si O O O Si O O Si O O Si Si O Si O Si O O Si Si Si O O O O O Si O O O O O O O O O Si O O O Si O Si O Si O O O Si O Hf Hf Hf O O O O O O O O O O O O Hf Hf Hf O O Hf Hf Hf O Hf Hf O Hf Hf O O O O O Hf O O O Hf Hf O Hf O O O Hf O Hf O O O O O O O O Hf O O O O O O Hf Hf Hf O Hf O O O O O La O Hg La O Hg O O O O O La La Hg O O Hg", "tags": "111000101110100101011000000101000111100011001001010100101011011010010101222211222112211111121122212121211122111121112212211112222212212122211122111111111111111111", "positions_angstrom": [[9.157, 4.749, 11.202], [8.994, 5.234, 9.665], [0.73, 9.278, 17.967], [1.648, 9.165, 5.434], [3.771, 7.743, 5.056], [7.476, 1.032, 5.697], [1.133, 4.331, 16.29], [8.667, 5.42, 8.111], [4.236, 7.007, 13.0], [10.48, 9.436, 12.272], [7.071, 1.813, 9.787], [5.131, 8.196, 5.843], [1.907, 0.802, 12.062], [7.151, 5.95, 7.991], [3.136, 3.356, 7.0], [3.874, 7.028, 14.555], [9.757, 3.975, 6.088], [4.692, 5.497, 12.651], [4.71, 3.02, 6.972], [2.822, 4.235, 11.495], [1.845, 4.384, 9.119], [0.182, 9.459, 6.05], [2.316, 7.725, 5.753], [6.136, 0.165, 7.72], [9.752, 8.157, 5.713], [8.655, 4.036, 7.277], [6.038, 0.501, 6.16], [3.838, 5.494, 16.65], [9.465, 2.635, 5.283], [1.557, 4.769, 10.646], [4.958, 1.707, 6.034], [1.26, 6.576, 5.334], [10.224, 6.617, 5.898], [1.525, 9.103, 16.54], [5.38, 8.117, 12.698], [5.761, 1.269, 8.967], [0.359, 8.722, 15.481], [5.891, 5.716, 7.002], [1.317, 1.88, 8.301], [0.708, 3.971, 6.805], [6.866, 2.562, 11.228], [4.285, 3.977, 12.182], [0.189, 0.71, 8.46], [9.818, 6.382, 7.47], [4.51, 7.288, 18.33], [0.458, 9.828, 7.626], [9.933, 0.17, 5.335], [8.115, 3.544, 11.508], [9.016, 1.282, 6.051], [4.784, 0.556, 10.046], [6.062, 6.858, 5.828], [0.047, 0.45, 10.047], [9.345, 1.273, 7.671], [4.539, 5.926, 7.893], [3.633, 7.468, 9.757], [2.402, 7.455, 7.363], [9.027, 5.964, 12.232], [9.585, 5.311, 5.16], [0.888, 10.256, 11.265], [1.361, 6.414, 10.689], [4.741, 8.423, 7.414], [2.492, -0.089, 16.486], [2.386, 7.675, 10.743], [5.104, 2.772, 8.516], [2.962, 6.514, 15.77], [5.697, 9.625, 5.337], [1.774, 3.389, 7.87], [0.206, 4.149, 11.276], [5.662, 4.224, 6.402], [2.55, 7.847, 16.55], [3.788, 7.325, 8.17], [6.6, 1.421, 12.346], [4.707, 4.285, 23.541], [8.208, 9.538, 23.56], [6.457, 1.621, 22.445], [8.207, 0.506, 22.167], [3.005, 7.092, 20.35], [9.497, 2.611, 14.012], [6.459, 8.243, 23.929], [4.708, 3.032, 21.957], [8.211, 8.287, 21.974], [8.74, 7.403, 17.978], [6.476, 7.515, 20.202], [6.455, 5.433, 23.974], [6.454, 0.187, 23.981], [6.818, 8.878, 16.672], [6.434, 2.283, 20.266], [3.154, 5.705, 18.73], [4.63, 8.514, 19.8], [9.879, 5.686, 18.461], [7.968, 4.881, 18.778], [4.707, 0.505, 22.159], [8.748, 8.611, 16.189], [1.28, 3.009, 19.779], [4.707, 9.54, 23.556], [1.207, 0.506, 22.16], [1.207, 4.287, 23.547], [8.266, 3.133, 19.766], [4.71, 8.285, 21.973], [6.764, 0.222, 17.496], [8.206, 4.285, 23.545], [9.904, 1.816, 20.319], [2.957, 0.189, 23.977], [6.035, 1.333, 16.055], [5.027, 10.17, 18.607], [5.046, 4.717, 18.868], [2.959, 6.875, 22.454], [9.954, 2.993, 23.92], [10.076, 9.522, 20.119], [10.094, 4.694, 16.659], [4.606, 3.062, 19.822], [1.17, 8.247, 19.805], [9.96, 8.246, 23.93], [8.333, 8.313, 19.902], [8.267, 1.908, 18.255], [1.119, 1.471, 18.434], [8.208, 5.761, 22.161], [9.956, 1.624, 22.449], [1.616, 5.673, 15.353], [9.959, 6.876, 22.455], [2.959, 5.434, 23.974], [2.783, 9.527, 19.692], [7.805, 10.046, 19.212], [9.914, 6.969, 20.312], [2.984, 1.717, 20.289], [2.958, 2.994, 23.912], [1.203, 3.033, 21.963], [9.958, 0.189, 23.981], [2.957, 1.622, 22.443], [8.207, 3.034, 21.96], [1.232, 6.637, 18.531], [9.957, 5.434, 23.975], [1.209, 5.758, 22.161], [1.813, 4.205, 17.799], [1.208, 8.284, 21.973], [9.789, 0.453, 18.687], [1.207, 9.54, 23.556], [6.458, 6.876, 22.453], [6.456, 2.991, 23.914], [3.022, 0.553, 18.367], [8.452, 6.834, 15.074], [6.429, 4.493, 15.822], [4.709, 5.758, 22.156], [2.957, 8.246, 23.927], [2.859, 4.277, 20.128], [6.404, 6.158, 17.493], [2.886, 7.586, 12.293], [6.955, 7.415, 13.812], [4.607, 3.043, 15.835], [4.105, 2.849, 13.337], [8.902, 0.684, 14.016], [1.703, 3.059, 15.459], [1.865, 9.165, 10.499], [4.124, 2.198, 18.027], [5.468, 3.463, 11.2], [8.514, 9.219, 14.198], [4.608, 0.43, 12.197], [10.246, 7.498, 13.411], [8.051, 3.611, 15.016], [10.19, 4.225, 19.765], [8.928, -0.027, 16.862], [1.372, 2.112, 13.632]]}, "run_times": ["melt and quench of 2 cells with the learned potential PET-MAD, 64 runs (162 atoms): 2,483 to 5,645 s each on 4 vCPUs (AMD EPYC, Intel Xeon).", "r²SCAN relaxation, 117 runs (162 atoms): 129 to 1,489 s each on 16 vCPUs (AMD EPYC, Intel Xeon).", "HSE06 single point, 3 runs (162 atoms): 426 to 849 s each on 16 vCPUs (AMD EPYC, Intel Xeon)."]}